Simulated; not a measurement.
{"formula": "Sc2Au2Ga", "space_group": "P4/mbm", "property": "Bader charges", "method": {"name": "r²SCAN, with Bader's analysis of the density", "program": "our DFT code", "known_error": "In our tests on over 100 crystals, our DFT code's and VASP's mean charges of an element differed by 0.01 e in the median, and by about 0.3 e at most, in perchlorates, where our DFT code's match a calculation with all the electrons."}, "notes": ["A Bader charge is not an oxidation state: in a salt it's usually smaller, and in an alloy it also counts how the atoms share the space.", "Our own script averages the atoms' charges, and gives any maximum of the density on a bond between two like atoms of a non-metal or metalloid to those atoms.", "Electrons between the atoms, as in an electride, count as an atom's unless the density has a maximum there.", "The values leave out spin–orbit coupling."], "structure": {"cell": {"a": 7.451, "c": 3.493}, "sites": [["Sc", "4g", 0.1675, 0.6675, 0], ["Au", "4h", 0.3668, 0.8668, 0.5], ["Ga", "2b", 0, 0, 0.5]], "relaxed_in": "r²SCAN", "starting_structure": "a calculated one from the Alexandria database"}, "values": {"mean_charges_e": {"Sc": 1.66, "Au": -1.54, "Ga": -0.23}, "mean_basin_volumes_Å3": {"Sc": 11.0, "Au": 26.4, "Ga": 22.1}}, "ground_state": {"method": "r²SCAN", "program": "our DFT code", "energy_above_hull_meV_per_atom": 86, "magnetic_order": "none"}, "run_times": {"this_property": ["Our DFT code, r²SCAN single point with Bader charges (10 atoms, 448 k-points): 44 s on 4 vCPUs (Intel Xeon)."]}}